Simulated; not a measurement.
{"formula": "VCrP", "space_group": "P-62m", "property": "orbital make-up of the electronic states", "method": {"name": "r²SCAN, with Löwdin's projections of the states", "program": "our DFT code", "known_error": "In our tests on 61 crystals, our DFT code and VASP agreed within 0.05 eV on a centre and 1 point on a share nine times in ten, but another choice of orbitals often changes a share by 10 to 60% of itself, and typically moves a centre by 0.1 eV, or by 0.3 for an early metal's d and 0.7 for a metal's p."}, "notes": ["Our DFT code projects the states on free atoms' orbitals, made orthogonal by Löwdin's method, and our own script averages over energy, so counts and shares are approximate.", "A shell's centre is the mean energy of the middle 80% of its filled states, over all its element's atoms, and its marks are the means around their 10% and 90% points. Its count includes its share of the bonds, so a formally empty shell has one too.", "Energies are from the Fermi level, and states are counted down to −17 eV. A shell may have gaps between its marks, so its centre is a mean and needn't be a level. Weight in a distant band can pull a mark far out, and the centre too.", "Densities of states are of both spins, and are converged to about 5%, except beside narrow peaks and in dips. Those at the Fermi level are averaged over about 0.1 eV, so beside a steep edge they take in its tail.", "The rest of the states lies in shells that aren't named, such as most elements' outer s, or in no orbital, as between the atoms. Most metals' empty p shells aren't projected on, so their neighbours' counts and shares take in part of that weight.", "The remaining notes are on the crystal's structure and ground state.", "r²SCAN puts the magnetic metals Cr, Fe and Co too low in energy beside many of their compounds, so one that has been made can seem unstable, most of all where that element is among its competing phases."], "caution": "The crystal's structure or ground state is in some doubt; see the notes after the results.", "structure": {"cell": {"a": 6.25, "c": 3.142}, "sites": [["V", "3f", 0.4017, 0, 0], ["Cr", "3g", 0.7429, 0, 0.5], ["P", "1a", 0, 0, 0], ["P", "2d", "1/3", "2/3", 0.5]], "relaxed_in": "r²SCAN", "starting_structure": "a calculated one from the Open Quantum Materials Database"}, "values": {"filled_shells": {"V 3d": {"electrons_per_atom": 4.0, "centre_eV": -2.7, "lower_mark_eV": -6.1, "upper_mark_eV": -0.6}, "Cr 3d": {"electrons_per_atom": 5.4, "centre_eV": -2.49, "lower_mark_eV": -6.1, "upper_mark_eV": -0.8}, "P 3p": {"electrons_per_atom": 3.6, "centre_eV": -5.62, "lower_mark_eV": -7.4, "upper_mark_eV": -3.4}}, "states_at_the_fermi_level_per_eV_per_atom": 0.72, "mean_states_per_eV_per_atom_in_ranges_from_the_fermi_level": {"−1.5 to 0 eV": 0.76, "−0.3 to 0 eV": 0.53, "0 to 0.3 eV": 0.98, "0 to 1.5 eV": 1.47}, "shares_at_the_fermi_level_percent": {"V 3d": 55, "Cr 3d": 37, "P 3p": 4, "the rest": 4}, "states_at_the_fermi_level_per_eV_per_atom_of_its_element": {"V 3d": 1.19, "Cr 3d": 0.79, "P 3p": 0.092}}, "ground_state": {"method": "r²SCAN", "program": "our DFT code", "energy_above_hull_meV_per_atom": 17, "magnetic_order": "antiferromagnetic", "kind_of_order_is_decided_in_this_method": false}, "notes_on_the_results": {"notes": ["Within 1.5 eV of the Fermi level the density of states, per eV and atom and averaged over about 0.1 eV, is highest (1.83) at the upper end of that range. Within 1.5 eV of the Fermi level it is lowest (0.35) at −0.45 eV.", "The remaining notes are on the crystal's structure and ground state.", "The magnetic order is undecided, since the lowest states are too close to rank with confidence. DFT often gives a metal weak moments that the real one lacks, so this one's may not be real.", "In its magnetic order, a distortion shifts atoms by up to 0.03 Å, which is averaged out in the structure that is given."]}, "run_times": {"this_property": ["Our DFT code, r²SCAN single point with density of states (18 atoms, 264 k-points, 1,386-point k-mesh for the density of states, spin-polarised): 3.3 min on 16 vCPUs (AMD EPYC)."]}}